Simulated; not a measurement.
{"formula": "AgCoPdO4", "space_group": "Imma", "property": "large polarons", "method": {"name": "r²SCAN+U (U = 2.3 eV on Co), by Fröhlich's model and Feynman's solution of it, from the band masses, the Born charges and the vibrations at Γ", "program": "dft", "known_error": "In our tests on six simple semiconductors and halides, the electrons' coupling lay within 20% of the value that follows from measurements in five (listed by Devreese, arXiv:cond-mat/0004497) and was half of it in CuCl (whose measured phonon we took from memory), and holes, edges of d or f bands and compounds of Pb, Bi or Po weren't tested."}, "notes": ["Masses are in electron masses, at the polar phonons' energy from each band edge, and α is the Fröhlich coupling. The model leaves out short-range forces, which can trap a carrier whatever its α.", "Here k is in the reciprocal vectors of the cell that is given.", "The remaining notes are on the crystal's structure and ground state.", "r²SCAN+U puts Cu's and Ag's filled d levels too high, so such a compound's gap is typically 0.8 to 1.5 eV too narrow, and can close."], "caution": "Some of these results are doubtful; see the notes after them.", "values": {"electron_frohlich_coupling": 0.262, "electron_polaron_binding_meV": 16, "electron_polaron_mass_m_e": 0.71, "hole_frohlich_coupling": null, "hole_polaron_binding_meV": null, "hole_polaron_mass_m_e": null, "mean_longitudinal_polar_phonon_meV": 60}, "structure": {"cell": {"a": 5.812, "b": 6.328, "c": 8.557}, "sites": [["Ag", "4e", 0, 0.25, 0.6513], ["Co", "4c", 0.25, 0.25, 0.25], ["Pd", "4a", 0, 0, 0], ["O", "8h", 0, 0.0536, 0.2347], ["O", "8i", 0.2202, 0.25, 0.0252]], "relaxed_in": "r²SCAN+U (U = 2.3 eV on Co)", "starting_structure": "a calculated one from the Alexandria database"}, "ground_state": {"method": "r²SCAN+U", "program": "dft", "energy_above_hull_meV_per_atom": 37, "magnetic_order": "none"}, "notes_on_the_results": {"notes": ["ε∞ is 11.39 and ε₀ is 14.9, and 1/ε∞ − 1/ε₀, as a mean over directions, is 0.0206. The longitudinal polar modes that screen most lie between 40 and 72 meV.", "Electrons, at the zone-boundary point k = (0, 0, 1): the conductivity mass is 0.68, and α uses ⟨√m⟩² = 0.69. Summed over the polar modes, α is 0.26, and with a mean phonon of 60 meV the length √(ħ/2mω) is 9.6 Å. The polaron is bound by 15.8 meV, and its mass is 0.71. Another valley at a point near k = (0.46, 0.33, 0), 0.08 eV further from the gap, is left out.", "Holes, at a point near k = (0, 0.33, 0): the conductivity mass is 6.9, and α uses ⟨√m⟩² = 7.6. Summed over the polar modes, α is 0.86, and with a mean phonon of 60 meV the length √(ħ/2mω) is 2.9 Å. The polaron is bound by 52.4 meV, and its mass is 8.1. By direction and band, the masses run from about 4.3 to 14 or more, so one mass stands for them only roughly. The polaron's binding and mass are unsure, and α is rough, since the length is too short for a model that treats the crystal as a continuum. None of these numbers for the holes counts as a value, since in r²SCAN+U another valley at a point near k = (0, 0.49, 0.46), or a flat stretch of the band, lies within 0.05 eV of their edge, and the model leaves that out.", "With so narrow a calculated gap, ε∞ and a light band's mass can be far off, and the polarons' values with them."]}, "run_times": {"this_property": ["r²SCAN+U DFPT Γ-point phonons, permittivity and Born charges with their ground state (14 atoms, 144 k-points, further k-points of its own for the field's response): 2.3 min on 16 vCPUs (Intel Xeon).", "r²SCAN+U single point with band energies, 2 runs (14 atoms, 288 k-points): 11 s (bands at 56 k-points) and 18 s (bands at 98 k-points) on 16 vCPUs (Intel Xeon).", "r²SCAN+U single point with band energies, 5 runs (14 atoms, 288 k-points): from 25 s (bands at 15 k-points) to 28 s (bands at 23 k-points) on 4 vCPUs (Intel Xeon), summing to 2.2 min.", "Together these used 53 vCPU-minutes."]}}